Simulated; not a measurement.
{"formula": "SnIrS", "space_group": "P2_1/c", "property": "surface energy and band edges", "of": {"face": "(1 0 0)", "termination": "S, with Ir at 0.53 Å beneath it as cut"}, "method": {"name": "r²SCAN on a slab, with HSE06 for the band edges that are marked so", "program": "dft", "known_error": "In our tests on ten faces, ionisation energies were on average 0.4 eV off in HSE06 and 0.8 in r²SCAN, and up to 1.1 and 1.7 too low (MgO), and seven faces' affinities 0.3 and 0.4 eV off on average, and up to 0.9 and 1.2; the surface energy is untested."}, "notes": ["The band edges are the crystal's own, and leave out the face's states in the gap.", "The cut breaks 9.9 Ir–S (2.43 Å) bonds per nm², besides 9.9 Sn–S (3.25 Å) contacts, for the two new faces together.", "The slab is bare and stoichiometric. A learned potential (PET-OMat) chose its cut and starting positions, from which r²SCAN relaxed it, with its middle held. A reconstruction may have been missed.", "The values leave out spin–orbit coupling."], "caution": "The crystal's structure or ground state is in some doubt; see the notes after the results.", "values": {"surface_energy_J_per_m2": 0.68, "ionisation_energy_eV": 5.0, "electron_affinity_eV": 4.64, "ionisation_energy_hse06_eV": 5.19, "electron_affinity_hse06_eV": 4.44, "gap_at_face_eV": 0.19, "empty_surface_states_below_conduction_bottom_eV": 0.16, "tensile_surface_stress_averaged_over_directions_N_per_m": 1.0, "outer_atoms_move_out_from_slab_middle_A": {"S": -0.15}}, "structure": {"cell": {"a": 6.211, "b": 6.248, "c": 6.449, "beta": 114.25}, "sites": [["Sn", "4e", 0.1676, 0.1368, 0.3192], ["Ir", "4e", 0.2527, 0.5135, 0.2148], ["S", "4e", 0.3457, 0.6226, 0.6179]], "relaxed_in": "r²SCAN", "starting_structure": "a guess, made by putting other elements into a known structure and scaling its cell", "slab": {"atoms": 36, "thickness_A": 17.0, "surface_cell": {"a": 6.25, "b": 6.45, "gamma": 90.0}}}, "ground_state": {"method": "r²SCAN", "program": "dft", "energy_above_hull_meV_per_atom": 110, "magnetic_order": "none"}, "notes_on_the_results": {"notes": ["The band edges in HSE06 rest on its gap for the crystal, of 0.75 eV. In our tests on eight semiconductors of Ru or Ir, HSE06's gaps were 0.3 eV wider than measured on average, and r²SCAN's were the nearer in six.", "The remaining notes are on the crystal's structure and ground state.", "The crystal lies 110 meV per atom above another structure of this formula, one from our own calculations in space group P2_1/c too but with its atoms arranged differently.", "In r²SCAN, a gap as narrow as this crystal's is often half the real one, or less."]}, "run_times": {"this_property": ["The learned potential PET-OMat, first guess at the structure, which DFT may not use (12 atoms): 8 s on 4 vCPUs (Intel Xeon).", "The learned potential PET-OMat, screening and relaxations of candidate slabs, 3 runs (at most 128 atoms): from 44 s (1 face) to 5.8 min (14 faces) on 16 vCPUs, summing to 7.3 min.", "r²SCAN relaxation in a fixed cell, 8 runs (cell with vacuum): from 16 s (24 atoms, 16 k-points, 6 steps) to 2.7 min (36 atoms, 36 k-points, 12 steps) on 16 vCPUs, summing to 7.9 min.", "r²SCAN single point, 9 runs: from 15 s (24 atoms, 25 k-points, cell with vacuum) to 2.1 min (36 atoms, 81 k-points, cell with vacuum) on 16 vCPUs (Intel Xeon), summing to 7.2 min.", "r²SCAN single point, 3 runs: from 19 s (12 atoms, 150 k-points) to 63 s (24 atoms, 16 k-points, cell with vacuum) on 4 vCPUs (Intel Xeon), summing to 1.9 min.", "r²SCAN single point with band energies (36 atoms, 25 k-points, bands at 16 k-points, cell with vacuum): 32 s on 16 vCPUs (Intel Xeon).", "r²SCAN single point with band energies, 2 runs (12 atoms, bands at 1 k-point): 11 s (72 k-points) and 19 s (96 k-points) on 4 vCPUs (Intel Xeon).", "HSE06 single point with band energies (12 atoms, 72 k-points, bands at 5 k-points): 40 s on 16 vCPUs (AMD EPYC).", "HSE06 single point (12 atoms, 72 k-points): 80 s on 16 vCPUs (AMD EPYC).", "HSE06 single point, 3 runs (24 atoms, cell with vacuum): from 61 s (9 k-points) to 3.6 min (16 k-points) on 16 vCPUs (Intel Xeon), summing to 6.7 min.", "Together these used 8.6 vCPU-hours.", "These runs were for 3 cuts of its faces together."]}}